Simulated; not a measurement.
{"what": "Modifying a surface, as before an etch: OH replaced by F, on amorphous HfO₂ with 6.7 OH per nm²", "coverage": "6 exchanges in the cell, which is 5.0 per nm²", "series": "The coverage changes, through 1, 2, 4, 6 and 8 in the cell.", "method": "Plane-wave PAW DFT in our DFT code, with a smooth cutoff centred on 570 eV, a Γ-centred 2×2 mesh, a dipole correction, and Gaussian smearing of 0.02 eV, extrapolated to zero. Slabs and gases were relaxed in r²SCAN+rVV10. RPBE, rev-vdW-DF2 and HSE06 are single points on the r²SCAN+rVV10 structures and lattice, and of those only rev-vdW-DF2 has dispersion. The cell keeps the untreated lattice, so a modified layer can be strained. Energies have no zero-point, thermal or spin–orbit terms, and none is a barrier. Each slab's energy had a search for lower electronic states, spin-polarised ones included (a lighter one in HSE06). Each gas is the lowest of a few shapes, in each functional's own lowest spin, which needn't be the measured ground state.", "starting_surface": "Hf₂₈H₁₄O₆₃, over 119.5 Å². The slab was cut from a glass that the learned potential PET-MAD-S 1.6 quenched from the melt, and that r²SCAN+rVV10 relaxed to zero stress. Its lower part is held, and carries three split water molecules. That potential placed the water, and annealed the slab, and r²SCAN+rVV10 then chose among several forms. This is one patch of 1.2 nm² of one glass, whose sites differ from each other and from other patches'.", "search": "Basin hopping with short anneals, on the learned potentials PET-MAD-XS and PET-MAD-S (1.6), which have no spin, tried 6,683 structures, with the added atoms on the surface, in its bonds and beneath it. From the lowest, 200 more were tried on another learned potential. The lowest structures with other added elements were also tried here, first on a learned potential. The surface's own atoms could move, but none was added or lost beyond the exchange, which fixes only the net composition. A structure didn't count if a molecule had come off (but for a hydride that hydrogen bonds hold), if two like added atoms had bonded, if one lay among the held atoms, or if it stood over 6 Å above the starting top. DFT calculated 20 of them and relaxed 19, with PET-MAD-S choosing the optimiser's steps. The lowest in this cell needn't be the real surface's form, nor one that it can reach.", "known_errors": "This surface's values haven't been checked against measurements. On elemental metals, r²SCAN+rVV10 overbound 14 measured adatoms by a mean 12% of their bonds (0.41 eV), and RPBE erred by 5%. Against nine measured enthalpies of reactions among main-group gases, the bare electronic energies were off by a mean 2% (0.16 eV) in r²SCAN+rVV10, 8% in RPBE, 5% in rev-vdW-DF2 and 2% in HSE06. Against four of tungsten's fluorides, which also lack spin–orbit coupling, r²SCAN+rVV10 overbound by a mean 7% (0.9 eV). Removal energies haven't been checked against measurements, and aren't etch rates. They can jump by several eV between coverages, with how well the hole heals. Of about 1,600 whose remaining atoms another calculation also reached, a fifth were over 10% lower with the rest in its lowest known form. RPBE's removal energies can be far below the others'. In one test each on Si, TiN and HfO₂, relaxing the slabs in RPBE at its own volume raised them by 1, 5 and 19% (up to 0.65 eV), which closed under a fifth of that difference. A second search, twice as hard and from another seed, ended over 0.05 eV a cell above or below the first in 3 of 78 plain overlayers, and in 33 of 76 rebuilt layers. Those 33 differed by a median 3% of the mean reaction energy (0.04 eV), and four by over 10%. On the same structures and one k-point, VASP differed from our DFT code by a mean 0.7% in both 173 reaction energies (0.01 eV) and 100 removal energies (0.03 eV). Lower structures can still have been missed. A rebuilt layer's shift of levels depends on the structure that its search ended in, which all the methods share. In 76 such layers a second search moved it by a mean 22% (0.24 eV) in r²SCAN+rVV10, and by up to 2 eV, with a change of sign. It moved 78 plain overlayers' shifts by a mean 4%, and seven of those by 0.05 to 0.5 eV.", "lowest_structure_in_r²SCAN+rVV10": "Back bonds broken in the cell, besides those of the atoms that were exchanged: 2. Added atoms that lie beneath a neighbour: 0. New bonds among the surface's own atoms: 2 Hf–O.", "reaction_energies_eV (negative is downhill)": [{"reaction": "OH(surface) + HF(g) → F(surface) + H₂O(g)", "mean_from_the_starting_surface": {"r²SCAN+rVV10": -0.46, "RPBE": -0.55, "rev-vdW-DF2": -0.43, "HSE06": -0.49}, "methods_on_its_sign": "they agree", "mean_from_4_to_6_in_the_cell": {"r²SCAN+rVV10": -0.3, "RPBE": -0.4, "rev-vdW-DF2": -0.27, "HSE06": -0.31}}, {"reaction": "OH(surface) + 1/2 F₂(g) → F(surface) + 1/2 O₂(g) + 1/2 H₂(g)", "mean_from_the_starting_surface": {"r²SCAN+rVV10": -0.79, "RPBE": -0.88, "rev-vdW-DF2": -0.71, "HSE06": -0.78}, "methods_on_its_sign": "they agree"}], "taking_off_an_atom": {"about": "The energy to take one atom of the surface into the gas, alone or with ligands from within 5 Å. PET-MAD-S ranked up to 12 unlike atoms that have enough within that reach, mostly with only their own and the nearest others, and DFT relaxed what the easiest of those left behind. That had no further search, so each value is an upper bound on its reaction's energy in this cell. A lone atom was taken from a modified site. Bonds and moves are net changes, since a like atom can drop into the hole. Only these products were tried.", "from_this_surface": [{"leaves_as": "HfF₄(g)", "its_unpaired_electrons_in_r²SCAN+rVV10": 0, "energy_eV": {"r²SCAN+rVV10": 5.3, "RPBE": 2.77, "rev-vdW-DF2": 4.41, "HSE06": 4.37}, "methods_on_the_sign": "they agree", "bonds_cut": {"Hf–O": 4, "Hf–F": 4}, "net_bonds_gained_by_the_rest": {"Hf–O": 1, "Hf–F": 1}, "its_ligands": "It had 2 of its 4 ligands, and took 2 from other atoms.", "atoms_tried": 5, "largest_move_of_the_rest_Å": 2.03}]}, "the_modified_layer": {"about": "All in r²SCAN+rVV10, as means over each group. For the surface's own atoms, two numbers are the values before and after the modification. Bonds are judged by distance. A back bond joins two of the starting surface's atoms, other than H and terminal groups, and counts as broken once it's 25% longer or another atom has gone into it. ICOHP (more negative for a stronger covalent bond, and not a bond energy) and the bond order ICOBI come from our DFT code's own, still provisional projection, and compare only between bonds of the same elements. Bader's charges are left out where their basins are in doubt. Löwdin's depend on the projection, and show only trends.", "added_atoms": [{"atoms": "4 F, bonded to 2 Hf", "height_over_those_Å": 1.0, "Bader_charge_e": -0.77, "Löwdin_charge_e": -0.46, "F–Hf": {"length_Å": 2.141, "range_Å": [2.0, 2.37], "ICOHP_eV": -3.93, "ICOBI": 0.4}}, {"atoms": "2 F, bonded to 1 Hf", "height_over_those_Å": 1.59, "Bader_charge_e": -0.73, "Löwdin_charge_e": -0.47, "F–Hf": {"length_Å": 1.931, "ICOHP_eV": -6.71, "ICOBI": 0.77}}], "lowest_and_highest_added_atom_over_the_starting_top_Å": [-2.73, -0.02], "mean_distance_to_the_nearest_like_added_atom_Å": {"F": 2.63}, "the_surface's_atoms": [{"atoms": "3 Hf, bonded to 1 F of the added atoms", "rise_Å": -0.08, "Bader_charge_e": [2.72, 2.73], "change_of_Löwdin_charge_e": 0.02, "back_bonds_an_atom": {"before": 7.0, "kept": 5.7, "lost_in_the_exchange": 1.3}, "kept_back_bonds": {"to": "O", "length_Å": [2.162, 2.147], "ICOHP_eV": [-4.24, -4.44], "ICOBI": [0.518, 0.546]}}, {"atoms": "2 Hf, bonded to 2 F of the added atoms", "rise_Å": 0.0, "Bader_charge_e": [2.73, 2.77], "change_of_Löwdin_charge_e": 0.07, "back_bonds_an_atom": {"before": 6.0, "kept": 4.5, "lost_in_the_exchange": 1.5}, "kept_back_bonds": {"to": "O", "length_Å": [2.084, 2.096], "ICOHP_eV": [-5.19, -5.04], "ICOBI": [0.631, 0.611]}}, {"atoms": "1 Hf, bonded to 3 F of the added atoms", "rise_Å": 0.27, "Bader_charge_e": [2.74, 2.79], "change_of_Löwdin_charge_e": 0.12, "back_bonds_an_atom": {"before": 6.0, "kept": 3.0, "broken": 1.0, "lost_in_the_exchange": 2.0}, "kept_back_bonds": {"to": "O", "length_Å": [2.117, 2.06], "ICOHP_eV": [-4.69, -5.45], "ICOBI": [0.579, 0.683]}}], "broken_back_bonds_in_the_cell": 2}, "levels_eV": {"about": "The edges are the highest filled and lowest empty levels on the mesh, from the vacuum over the top face. The whole slab's are often states of its untreated back, so the upper half's take only levels with a third or more of their weight above about the starting slab's middle, and can jump by 1 eV or more as a level crosses that share. They are a thin slab's, which may be surface states, and aren't the bulk's ionisation energy or electron affinity.", "edges": {"r²SCAN+rVV10": {"before": {"whole_slab": [-5.67, -1.39], "upper_half": [-5.67, -1.39]}, "after": {"whole_slab": [-7.08, -2.76], "upper_half": [-7.08, -2.61]}}, "HSE06": {"before": {"whole_slab": [-6.37, -1.06], "upper_half": [-6.37, -1.06]}, "after": {"whole_slab": [-7.83, -2.38], "upper_half": [-7.83, -2.22]}}}, "rise_of_the_vacuum_level_over_the_held_atoms'_potential": {"r²SCAN+rVV10": 1.4, "RPBE": 1.34, "rev-vdW-DF2": 1.36, "HSE06": 1.46}}, "other_structures": {"others_that_r²SCAN+rVV10_relaxed_to_within_0.01_to_0.2_eV_a_cell": 5, "some_with_other_sites_or_bonds (which needn't be the next lowest)": [{"r²SCAN+rVV10_energy_above_this_one_eV_a_cell": 0.09, "added_atoms": "4 F bonded to 1 Hf; 2 F bonded to 2 Hf. Broken bonds of the surface's own: 1. New ones: 2."}, {"r²SCAN+rVV10_energy_above_this_one_eV_a_cell": 0.38, "added_atoms": "3 F bonded to 1 Hf; 3 F bonded to 2 Hf. Broken bonds of the surface's own: 0."}]}, "structure": {"about": "Relaxed in r²SCAN+rVV10, in Cartesian Å, and without its 59 deepest atoms.", "cell": [[11.045, 0.0, 0.0], [-0.301, 10.819, 0.0], [0.0, 0.0, 32.0]], "added": ["F 4.26 5.29 14.98", "F 3.86 0.69 13.25", "F 5.31 3.35 13.16", "F 2.72 3.53 13.06", "F 2.18 9.14 12.28", "F 0.09 7.92 12.27"], "others": ["H 2.75 7.28 14.12", "H 6.05 10.39 13.37", "O 2.84 6.76 13.32", "Hf 4.19 5.14 13.07", "O 6.59 0.26 12.73", "O 5.85 6.02 12.48", "Hf 4.96 1.67 11.99", "O 0.77 5.07 11.81", "Hf 1.88 6.94 11.47", "O 9.65 10.54 11.41", "O 9.00 6.70 11.26", "O 3.19 5.40 11.24", "Hf 7.93 0.18 11.14", "Hf 1.93 3.42 11.11", "O 1.69 1.26 11.09", "Hf 7.10 5.91 11.02", "O 6.63 1.96 10.96", "O 8.39 4.32 10.95", "O 7.88 8.94 10.79", "O 3.92 2.91 10.75", "Hf 9.89 8.53 10.70", "Hf 2.34 10.25 10.63", "Hf 10.24 5.16 10.62", "O 4.48 0.23 10.61", "O 0.02 3.14 10.22", "O 2.88 8.11 10.17", "O 8.93 1.67 10.14", "Hf 10.86 1.04 10.02", "O 0.30 6.94 9.96", "O 0.47 9.84 9.81", "O 5.96 4.49 9.75", "Hf 7.57 3.06 9.54", "O 6.66 10.53 9.47", "O 6.67 6.95 9.41"]}, "beyond_DFT": {"method": "The RPA is exact exchange and the random-phase approximation's correlation on PBEsol's orbitals, in our DFT code, as single points without spin on the r²SCAN+rVV10 structures, and rSE adds renormalised single excitations. The slabs have one shifted k-point, or 2×2 where that needed a large correction, and 10 Å or more of vacuum, and the response a cutoff of 200 eV, with our DFT code's own corrections for the mesh and that cutoff. A 2×2 mesh moved three such energies by at most 2%, and six with large corrections by 1 to 22% (about 0.02 eV at most). 400 eV moved three on Si(100) by about 1%. These values haven't been checked against measurements.", "k_mesh": "1×1", "reaction": "OH(surface) + HF(g) → F(surface) + H₂O(g)", "mean_from_the_starting_surface_eV": {"RPA": -0.42, "RPA+rSE": -0.46}, "doubts": ["rSE may overbind on a metal with an empty d shell: against 13 measured adsorptions on TiO₂ it did so by a mean 29% (0.23 eV), where the plain RPA erred by 8%."]}, "run_times": ["r²SCAN+rVV10 relaxation of the starting surface in our DFT code, with other functionals' single points (105 atoms): 673 s on 16 vCPUs (AMD EPYC).", "r²SCAN+rVV10 relaxations of a gas in our DFT code, with other functionals' single points, 6 runs (2 to 5 atoms): 29 to 1,851 s each on 8 vCPUs (AMD EPYC).", "r²SCAN+rVV10 relaxations with the treatment undone, in our DFT code (105 atoms): 708 s on 16 vCPUs (AMD EPYC).", "HSE06 single points in our DFT code, from r²SCAN+rVV10's states, 2 runs (99 to 105 atoms): 58 to 92 s each on one H200.", "basin hopping on the learned potentials PET-MAD-XS and PET-MAD-S (1.6), 2 runs (99 atoms): 1,652 to 1,922 s each on 16 vCPUs (AMD EPYC).", "random changes to structures, with no calculation: 6 s on 4 vCPUs (AMD EPYC).", "relaxations with a learned potential, and not DFT, 2 runs (99 atoms): 3 to 30 s each on one shared H100.", "r²SCAN+rVV10 relaxations of a coverage's candidates in our DFT code, with other functionals' single points (99 atoms): 6,452 s on 16 vCPUs (Intel Xeon).", "r²SCAN+rVV10 relaxations of the surfaces that products leave behind, in our DFT code, with other functionals' single points (94 atoms): 861 s on 16 vCPUs (Intel Xeon).", "the RPA on PBEsol's orbitals, in our DFT code, 3 runs (2 to 105 atoms): 10 to 66 s each on one H200.", "the RPA on PBEsol's orbitals, in our DFT code (3 atoms): 14 s on one H100."]}